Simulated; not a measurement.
{"formula": "Ag2ZnPdF6", "space_group": "P2_1/c", "property": "refractive index and optical absorption", "method": {"name": "r²SCAN by independent particles, moved to HSE06's gap, without excitons, local fields, phonons or spin–orbit coupling", "program": "dft", "known_error": "In our tests on 54 crystals with direct gaps over 1.2 eV, it missed the refractive index measured below the gap by 3% on average, while Abbe numbers were about a quarter too high, and absorption near the edge was often only half the measured."}, "notes": ["If this gap lies between the filled and the empty d levels of Pd, excitations within that shell can absorb light far below it.", "The onsets share the error of HSE06's gap. We have no test on such crystals, and in our tests on nine compounds of Pd, Pt or Ir without moments, none an oxide, fluoride or chloride, HSE06 missed the measured gap by 0.3 eV on average, either way.", "Coordinates of k are in the reciprocal axes of the conventional cell.", "The remaining notes are on the crystal's structure and ground state.", "r²SCAN puts Cu's and Ag's filled d levels too high, so such a compound's gap is typically 1 to 2 eV too narrow, and can close."], "caution": "Some of these results are doubtful; see the notes after them.", "values": {"refractive_index_at_long_wavelengths": 1.81, "electronic_permittivity": 3.27, "refractive_index_at_589_nm": 1.87, "refractive_index_at_589_nm_by_polarisation": {"at 24° from c": 1.83, "along b": 1.85, "at 40° from a": 1.92}, "birefringence_at_long_wavelengths": 0.066, "birefringence_at_589_nm": 0.091, "abbe_number": 16, "onset_of_direct_absorption_at_1_per_μm_eV": 3.32, "onset_above_band_gap_eV": 0.05, "onset_of_direct_absorption_at_10_per_μm_eV": 3.4, "direct_absorption_at_589_nm_per_μm": 0, "efficiency_of_an_ideal_solar_cell_0.5_μm_thick_by_direct_absorption_percent": 2.1}, "structure": {"cell": {"a": 4.825, "b": 5.543, "c": 10.47, "beta": 106.77}, "sites": [["Ag", "4e", 0.231, 0.0365, 0.7203], ["Zn", "2a", 0, 0, 0], ["Pd", "2d", 0.5, 0, 0.5], ["F", "4e", 0.1675, 0.2128, 0.419], ["F", "4e", 0.2408, 0.7322, 0.4194], ["F", "4e", 0.2797, 0.0247, 0.1732]], "relaxed_in": "r²SCAN", "starting_structure": "a calculated one from the Alexandria database"}, "ground_state": {"method": "r²SCAN", "program": "dft", "energy_above_hull_meV_per_atom": 16, "magnetic_order": "none"}, "notes_on_the_results": {"notes": ["Every transition is moved up by 1.73 eV, which makes the least direct gap 3.32 eV, as in HSE06. The band gap in HSE06 is 3.27 eV, and without phonons nothing is absorbed between the two.", "The transition across r²SCAN's least direct gap, at a point near k = (0, 0.48, 0.02), is weak: its Kane energy 2|p|²/m is 0.04 eV, as a mean over polarisations. Several states lie at each end, and the Kane energy is summed over those at one end. No transition at that point up to 3.0 eV higher has a mean Kane energy of 1 eV. But absorption is strong just above that gap, so the transition across the least direct gap doesn't describe the edge.", "The polarisations' onsets lie close together: their spread, from where one reaches 1 per μm to where all do, is 0.04 eV.", "Up to 10 eV, the mean ε₂, smoothed by 0.1 eV, has peaks of 1.5 at 3.8 eV, 2.0 at 6.3 eV, 3.0 at 7.6 eV and 2.7 at 8.9 eV.", "The shift exceeds the gap that it corrects, so the strength of the absorption near the edge is uncertain."]}, "run_times": {"this_property": ["HSE06 single point with band energies (20 atoms, 36 k-points, bands at 7 k-points): 33 s on 16 vCPUs (AMD EPYC).", "r²SCAN single point with independent-particle optics (20 atoms, 75 k-points, 179 bands, k·p interpolation between the k-points): 1.9 min on 4 vCPUs (AMD EPYC).", "r²SCAN single point with independent-particle optics (20 atoms, 75 k-points, 1 k-point for the optics, 39 empty bands): 38 s on 4 vCPUs (AMD EPYC).", "Together these used 19 vCPU-minutes."]}}